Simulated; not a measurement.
{"series": "Core levels of the products of the adsorption of compounds of B on bare NiSi(010), in the setting Pnma, whose b is the shortest axis", "what_changes": "the ligands", "about": "These values are gathered from the members' own records, and the series may have further members that aren't given here. A pair of members is compared in the methods that have both. The methods disagree on it if two put it in opposite orders, each by more than any stated margin, and it's otherwise too close to tell if one is within that margin. Signs are counted likewise. A percentage is null where the mean size is within the margin. Agreement between methods doesn't show that they're right.", "quantities": [{"quantity": "B 1s binding energy from the Fermi level, in eV", "methods_and_checks": ["Plane-wave PAW DFT in VASP 6.6.1, as the difference of total energies with and without a core hole, corrected on a surface for the hole's periodic images. Each functional takes the same structure, which r²SCAN+rVV10 in our DFT code relaxed, mostly from a learned potential's proposal. Each element's binding energies are tied to one measured line, so the functionals' agreement on their size shows little, and it's their changes between members that test them. The runs have a frozen core, and on our test molecules r²SCAN's 2p shifts of Al, Si, P and S were on average 6 to 7% larger than all-electron PySCF's, by up to 0.6 eV, and some metals' were off by as large a share or more. A small shift whose initial- and final-state parts nearly cancel can be off by a larger one. A member with unlike atoms of an element gives the sort that its note names. Unless the quantity names an element, that atom can be of another element from one member to the next, as the one that binds comes first. Outside metals each face has its own zero, its vacuum level, so a change of binding energy between faces includes that of their potentials, and spectra wouldn't show it as it stands. Members can differ in their site and coverage, and their own records have the known errors."], "members": [{"member": "BF3", "note": "1s of B in BF2, bonded to 2 F, and to Si of the surface; its sort is unchecked against measurements", "r²SCAN": 191.69, "RPBE": 191.82, "PBEsol": 191.78}, {"member": "BCl3", "note": "1s of B in BCl2, bonded to 2 Cl, and to 2 Si of the surface; its sort is unchecked against measurements", "r²SCAN": 189.44, "RPBE": 189.82, "PBEsol": 189.81}], "agreement": {"margin": 0.1, "all methods": {"on_each_member's_sign": {"agree": 2, "disagree": 0}, "on_each_pair's_order": {"agree": 1, "disagree": 0}}, "RPBE against r²SCAN": {"on_each_member's_sign": {"agree": 2, "disagree": 0}, "on_each_pair's_order": {"agree": 1, "disagree": 0}, "mean_difference": 0.255, "mean_absolute_difference_as_percent_of_the_mean_size": 0.1, "mean_absolute_difference_in_changes_between_members_as_percent_of_their_mean_size": 11.1}, "PBEsol against r²SCAN": {"on_each_member's_sign": {"agree": 2, "disagree": 0}, "on_each_pair's_order": {"agree": 1, "disagree": 0}, "mean_difference": 0.23, "mean_absolute_difference_as_percent_of_the_mean_size": 0.1, "mean_absolute_difference_in_changes_between_members_as_percent_of_their_mean_size": 12.4}}}, {"quantity": "shift of the named atom's line from the free molecule's, in eV", "methods_and_checks": ["Plane-wave PAW DFT in VASP 6.6.1, as the difference of total energies with and without a core hole, corrected on a surface for the hole's periodic images. Each functional takes the same structure, which r²SCAN+rVV10 in our DFT code relaxed, mostly from a learned potential's proposal. Each element's binding energies are tied to one measured line, so the functionals' agreement on their size shows little, and it's their changes between members that test them. The runs have a frozen core, and on our test molecules r²SCAN's 2p shifts of Al, Si, P and S were on average 6 to 7% larger than all-electron PySCF's, by up to 0.6 eV, and some metals' were off by as large a share or more. A small shift whose initial- and final-state parts nearly cancel can be off by a larger one. A member with unlike atoms of an element gives the sort that its note names. Unless the quantity names an element, that atom can be of another element from one member to the next, as the one that binds comes first. Outside metals each face has its own zero, its vacuum level, so a change of binding energy between faces includes that of their potentials, and spectra wouldn't show it as it stands. Members can differ in their site and coverage, and their own records have the known errors."], "members": [{"member": "BF3", "note": "1s of B in BF2, bonded to 2 F, and to Si of the surface; counted from free BF3's B bonded to 3 F; its sort is unchecked against measurements", "r²SCAN": -6.5, "RPBE": -6.41, "PBEsol": -6.24}, {"member": "BCl3", "note": "1s of B in BCl2, bonded to 2 Cl, and to 2 Si of the surface; counted from free BCl3's B bonded to 3 Cl; its sort is unchecked against measurements", "r²SCAN": -5.82, "RPBE": -5.62, "PBEsol": -5.43}], "agreement": {"margin": 0.1, "all methods": {"on_each_member's_sign": {"agree": 2, "disagree": 0}, "on_each_pair's_order": {"agree": 1, "disagree": 0}}, "RPBE against r²SCAN": {"on_each_member's_sign": {"agree": 2, "disagree": 0}, "on_each_pair's_order": {"agree": 1, "disagree": 0}, "mean_difference": 0.145, "mean_absolute_difference_as_percent_of_the_mean_size": 2.4, "mean_absolute_difference_in_changes_between_members_as_percent_of_their_mean_size": 16.2}, "PBEsol against r²SCAN": {"on_each_member's_sign": {"agree": 2, "disagree": 0}, "on_each_pair's_order": {"agree": 1, "disagree": 0}, "mean_difference": 0.325, "mean_absolute_difference_as_percent_of_the_mean_size": 5.3, "mean_absolute_difference_in_changes_between_members_as_percent_of_their_mean_size": 19.1}}}, {"quantity": "shift from the substrate's own line, of a surface atom that the species has changed, in eV", "methods_and_checks": ["Plane-wave PAW DFT in VASP 6.6.1, as the difference of total energies with and without a core hole, corrected on a surface for the hole's periodic images. Each functional takes the same structure, which r²SCAN+rVV10 in our DFT code relaxed, mostly from a learned potential's proposal. Each element's binding energies are tied to one measured line, so the functionals' agreement on their size shows little, and it's their changes between members that test them. The runs have a frozen core, and on our test molecules r²SCAN's 2p shifts of Al, Si, P and S were on average 6 to 7% larger than all-electron PySCF's, by up to 0.6 eV, and some metals' were off by as large a share or more. A small shift whose initial- and final-state parts nearly cancel can be off by a larger one. A member with unlike atoms of an element gives the sort that its note names. Unless the quantity names an element, that atom can be of another element from one member to the next, as the one that binds comes first. Outside metals each face has its own zero, its vacuum level, so a change of binding energy between faces includes that of their potentials, and spectra wouldn't show it as it stands. Members can differ in their site and coverage, and their own records have the known errors."], "members": [{"member": "BF3", "note": "2p3/2 of surface Si bonded to 4 Ni and Si, and to F of the species; its sort is unchecked against measurements", "r²SCAN": 0.47, "RPBE": 0.41, "PBEsol": 0.41}, {"member": "BCl3", "note": "2p3/2 of surface Ni bonded to 4 Si, and to Cl of the species; its sort is unchecked against measurements", "r²SCAN": -0.98, "RPBE": -0.96, "PBEsol": -0.94}], "agreement": {"margin": 0.1, "all methods": {"on_each_member's_sign": {"agree": 2, "disagree": 0}, "on_each_pair's_order": {"agree": 1, "disagree": 0}}, "RPBE against r²SCAN": {"on_each_member's_sign": {"agree": 2, "disagree": 0}, "on_each_pair's_order": {"agree": 1, "disagree": 0}, "mean_difference": -0.02, "mean_absolute_difference_as_percent_of_the_mean_size": 5.5, "mean_absolute_difference_in_changes_between_members_as_percent_of_their_mean_size": 5.5}, "PBEsol against r²SCAN": {"on_each_member's_sign": {"agree": 2, "disagree": 0}, "on_each_pair's_order": {"agree": 1, "disagree": 0}, "mean_difference": -0.01, "mean_absolute_difference_as_percent_of_the_mean_size": 6.9, "mean_absolute_difference_in_changes_between_members_as_percent_of_their_mean_size": 6.9}}}]}